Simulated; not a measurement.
{"formula": "Rb2Tl2Te3", "space_group": "C2/m", "property": "band gap", "method": {"name": "HSE06, without phonons or spin–orbit coupling, but for the values that name the coupling", "program": "dft", "known_error": "In our tests on 27 semiconductors to which it gave under 1 eV, HSE06 missed the measured gap by 0.2 eV on average."}, "notes": ["HSE06's band edges were sought on its k-mesh, at points where the ground state's bands lie at or near their edges, and where its own levels pointed to a narrower gap. So a place that symmetry doesn't fix is usually taken from those bands, and is only rough.", "The change that spin–orbit coupling makes to the gap is from HSE06 made self-consistent with it.", "Coordinates of k are in the reciprocal axes of the conventional cell."], "caution": "Some of these results are doubtful; see the notes after them.", "structure": {"cell": {"a": 15.885, "b": 4.658, "c": 9.548, "beta": 121.42}, "sites": [["Rb", "4i", 0.4629, 0, 0.2529], ["Tl", "4i", 0.1965, 0, 0.2989], ["Te", "2a", 0, 0, 0], ["Te", "4i", 0.1579, 0, 0.5945]], "relaxed_in": "r²SCAN+rVV10", "starting_structure": "a calculated one from the Alexandria database"}, "values": {"band_gap_eV": 0.16, "gap_type": "indirect", "valence_top_at": "near k = (0.28, 0.16, 0.16)", "conduction_bottom_at": "zone-boundary point k = (1, 0, −0.5)", "least_direct_gap_eV": 0.21, "least_direct_gap_at": "zone-boundary point k = (1, 0, −0.5)", "band_gap_with_spin_orbit_eV": 0.13, "gap_type_with_spin_orbit": "indirect, but nearly direct", "least_direct_gap_with_spin_orbit_eV": 0.16}, "ground_state": {"method": "r²SCAN+rVV10", "program": "dft", "energy_above_hull_meV_per_atom": 59, "band_gap_eV": 0.0, "band_gap_with_spin_orbit_eV": 0.0, "magnetic_order": "none"}, "notes_on_the_results": {"notes": ["In so narrow a gap the coupling may have inverted the bands, which this calculation doesn't check.", "The remaining notes are on the crystal's structure and ground state.", "The ground state's bands, in r²SCAN+rVV10, touch or overlap only slightly, and that functional can close a real gap."]}, "run_times": {"this_property": ["HSE06 single point with band energies, 10 runs (7 atoms): from 15 s (16 k-points, bands at 5 k-points) to 33 s (54 k-points, bands at 5 k-points) on 16 vCPUs (Intel Xeon), summing to 3.7 min.", "HSE06+SOC single point with band energies, 3 runs (7 atoms, 30 k-points): from 2.3 min (bands at 2 k-points) to 2.6 min (bands at 5 k-points) on 16 vCPUs (Intel Xeon), summing to 7.3 min.", "Together these used 2.9 vCPU-hours."]}}